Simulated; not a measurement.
{"formula": "K2Zr(NH2)6", "space_group": "R-3c", "property": "lattice thermal conductivity", "of": {"temperature_K": 300}, "method": {"name": "the phonons' Boltzmann equation with three-phonon, four-phonon and isotope scattering, and wave-like tunnelling between branches, on forces from r²SCAN", "program": "The DFT code, phono3py 4.13 and FourPhonon 1.3, with our own scripts for the force constants", "known_error": "In our tests near 300 K, some in PBEsol, crystals that were too anharmonic for this method or had imaginary modes came out at 0.3 to 4 times the measured value."}, "notes": ["The crystal is taken as perfectly ordered, and any mixing of its elements on one kind of site, as in a solid solution, would usually lower the conductivity, and greatly if their masses differ widely.", "Wavevectors q are in the reciprocal axes of the conventional cell.", "The remaining notes are on the crystal's structure and ground state.", "The gap in r²SCAN is typically 20 to 30% too narrow, by our tests."], "caution": "Some of these results are doubtful; see the notes after them.", "structure": {"cell": {"a": 6.521, "c": 32.473}, "sites": [["K", "12c", 0, 0, 0.1312], ["Zr", "6a", 0, 0, 0.25], ["N", "36f", 0.0198, 0.4677, 0.377], ["H", "36f", 0.0155, 0.2142, 0.0504], ["H", "36f", 0.0214, 0.4538, 0.6461]], "relaxed_in": "r²SCAN", "starting_structure": "a calculated one from the Materials Project"}, "values": {"conductivity_W_per_m_K": null}, "ground_state": {"method": "r²SCAN", "program": "dft", "energy_above_hull_meV_per_atom": 0, "magnetic_order": "none"}, "notes_on_the_results": {"notes": ["The conductivity isn't settled, since the calculation gives its phonons a mean width of 61.9% of their frequencies, counting none as over 100%, which is too wide for the method, whose limit is 8%. That width may be the method's error, since the crystal has stiff bonds, with phonons up to 3516 cm⁻¹, and where such bonds swing, as in a molecular ion, this method can overstate four-phonon scattering. Without four-phonon scattering, whose calculated rates are unsure once they are so high, the mean width would be 7.2%. The fitted force constants give no imaginary phonon.", "The solution itself came to 2.48 W/(m K), as a mean over directions. That and the figures below may be far off, and count as no values. In our tests, crystals that were too anharmonic mostly came out at 0.4 to 0.9 times their measured conductivities, but CuI at 4 times. The force constants were fitted to the forces in 34 randomly displaced supercells, with Born charges found by perturbation theory with r²SCAN.", "By direction, the solution came to 2.46 W/(m K) in the plane of a and b, and 2.50 along c.", "The heat capacity is 2.33 MJ/(m³ K). In displacements as large as classical thermal motion's, the cubic forces are 21% of the harmonic ones. The strongest bonds set that figure, which says little of a loosely held atom. Over all the modes, most of which carry little heat, the phonons' widths are on average 61.9% of their frequencies, and would be 7.2% without four-phonon scattering. Four-phonon collisions make 78% of the scattering of those that carry the heat.", "Half of the heat is carried by phonons below 42 cm⁻¹, and nine tenths below 156, in a spectrum that reaches 3516 and whose widest gap runs from 1614 to 3429. Half is carried by free paths of over 0.54 nm, in modes that hold 0.77% of the heat capacity. Half is carried by phonons that are faster than 1.9 km/s, and half by those that live longer than 0.33 ps. These medians follow whichever modes still carry the heat, so more scattering can raise them.", "By frequency, in steps of 50 cm⁻¹ from zero, the shares of the heat are 63, 20, 6, 1, 3, 1, 0, 0 and 3%, with 2% above 450. By branch, counted from the lowest at each wavevector, the first 6 carry 21, 16, 18, 6, 6 and 1%, and the other 120 together 33%.", "These are the 8 modes with the largest shares of the heat on this mesh of 147 wavevectors, each with its number of equivalent wavevectors, its frequency, speed and lifetime, and their joint share: branch 3 at q = (1/7, 0, 0), ×6, 35 cm⁻¹, 3.8 km/s, 0.87 ps, 13.5%; branch 1 at q = (1/7, 0, 0), ×6, 16 cm⁻¹, 1.9 km/s, 1.7 ps, 6.5%; branch 2 at q = (1/7, 0, 1), ×6, 35 cm⁻¹, 2.6 km/s, 0.79 ps, 6.1%; branch 4 at q = (0, 1/7, 1), ×6, 47 cm⁻¹, 2.3 km/s, 0.65 ps, 4.0%; branch 5 at q = (0, 0, 1), a wave that triples the cell, ×2, 42 cm⁻¹, 3.4 km/s, 0.60 ps, 3.8%; branch 1 at q = (1/7, 0, 1), ×6, 27 cm⁻¹, 2.0 km/s, 0.80 ps, 3.6%; branch 1 at q = (0, 1/7, 1), ×6, 28 cm⁻¹, 2.4 km/s, 0.34 ps, 2.2%; branch 1 at q = (1/7, 1/7, 1), ×12, 38 cm⁻¹, 2.1 km/s, 0.23 ps, 1.9%. The modes nearest Γ also stand for the longer waves that the mesh misses, so their shares, and those of the lowest frequencies, depend on the mesh. The four-phonon rates are sampled at random, so the lifetime and share of a mode that is scattered mostly that way can be far off.", "It would be 14% higher without four-phonon scattering, the same with one isotope of each element, and the same by relaxation times. Tunnelling between modes gives 98% of it, or 2.4 W/(m K), which is left out of the shares of the heat above. In grains of 100 nm, whose walls scatter every phonon, it is 2.47 W/(m K), or 100% as much. That includes 2.4 W/(m K) of tunnelling, which was calculated again with the walls' scattering added to the modes' widths. Of the heat in those grains, tunnelling aside, half is carried below 42 cm⁻¹ and nine tenths below 159, and the lowest three branches carry 54%. Tunnelling isn't calculated again for the mean values without four-phonon scattering and with one isotope of each element, but is held at 2.4 W/(m K).", "By the fitted force constants, the lowest optical mode at Γ is 54 cm⁻¹, with 47% of its kinetic energy on K and 47% on N; and the lowest mode of the waves that double the cell, at q = (0, 0, 3/2), is 30 cm⁻¹, moving the atoms mostly perpendicular to c, with 35% of its kinetic energy on N, 33% on K and 26% on Zr. Under 40 cm⁻¹ the fit can be off by tens of cm⁻¹, and can hide a weak instability. A mode can be low because its atoms are heavy, so these shares needn't show which atom is held most loosely.", "At 300 K its phonons are strongly damped. Heat then also shifts their frequencies, which is left out, and can change the value by a third or more. The widths and the four-phonon share may be too high, and the conductivity too low, since the crystal has stiff bonds, with phonons up to 3516 cm⁻¹, and where such bonds swing, as in a molecular ion, this method can overstate four-phonon scattering. Hydrogen's zero-point motion is large, and its effect on the force constants is left out. In our test, r²SCAN gave LiH 1.5 times its measured conductivity, and NaH 3 times a pressed pellet's.", "A separate calculation of its harmonic spectrum, by frozen waves, found no imaginary mode at its own wavevectors."]}, "run_times": {"this_property": ["Drawing of randomly displaced supercells: 4 s on 4 vCPUs (AMD EPYC).", "r²SCAN single point, 38 runs: from 5 s (168 atoms, 2 k-points) to 25 s (210 atoms, 6 k-points) on 16 vCPUs, summing to 8.0 min.", "r²SCAN DFPT permittivity and Born charges with their ground state (42 atoms, 36 k-points, further k-points of its own for the field's response): 21 s on 16 vCPUs (AMD EPYC).", "phono3py and FourPhonon, phonon Boltzmann transport with three-phonon scattering and randomly sampled four-phonon processes, after a fit of force constants to given forces (42 atoms, 147 three-phonon q-points): 6.5 min on 16 vCPUs (Intel Xeon).", "Together these used 4.0 vCPU-hours."]}}